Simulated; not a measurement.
{"formula": "CsLa(NH2)4", "space_group": "Cc", "property": "refractive index and optical absorption", "method": {"name": "r²SCAN by independent particles, moved to HSE06's gap, without excitons, local fields, phonons or spin–orbit coupling", "program": "dft", "known_error": "In our tests on 54 crystals with direct gaps over 1.2 eV, it missed the refractive index measured below the gap by 3% on average, while Abbe numbers were about a quarter too high, and absorption near the edge was often only half the measured."}, "notes": ["r²SCAN misplaces the f levels of La, so the transitions from or to them are unreliable.", "The onsets share the error of HSE06's gap. In our tests on 150 semiconductors to which it gave 1 to 4 eV, HSE06 missed the measured gap by 0.3 eV on average, and was up to about 1 eV too narrow in ionic ones.", "The remaining notes are on the crystal's structure and ground state.", "The gap in r²SCAN is typically 20 to 30% too narrow, by our tests."], "values": {"refractive_index_at_long_wavelengths": 1.67, "electronic_permittivity": 2.79, "refractive_index_at_589_nm": 1.7, "refractive_index_at_589_nm_by_polarisation": {"at 43° from a": 1.68, "at 20° from c": 1.7, "along b": 1.72}, "birefringence_at_long_wavelengths": 0.033, "birefringence_at_589_nm": 0.041, "abbe_number": 30, "onset_of_direct_absorption_at_1_per_μm_eV": 4.2, "onset_above_band_gap_eV": 0.23, "onset_of_direct_absorption_at_10_per_μm_eV": 5.25, "direct_absorption_at_589_nm_per_μm": 0, "efficiency_of_an_ideal_solar_cell_0.5_μm_thick_by_direct_absorption_percent": 0.0}, "structure": {"cell": {"a": 7.368, "b": 18.377, "c": 6.04, "beta": 112.4}, "sites": [["Cs", "4a", 0, 0.1889, 0], ["La", "4a", -0.014, 0.4288, 0.9968], ["N", "4a", 0.1839, 0.4572, 0.4355], ["N", "4a", 0.2231, 0.3414, 0.9326], ["N", "4a", 0.2814, 0.041, 0.0626], ["N", "4a", 0.278, 0.1649, 0.5843], ["H", "4a", 0.1372, 0.1798, 0.5526], ["H", "4a", 0.1489, 0.0159, 1.0199], ["H", "4a", 0.2124, 0.303, 0.8065], ["H", "4a", 0.1856, 0.4247, 0.5737], ["H", "4a", 0.2694, 0.0698, 0.9128], ["H", "4a", 0.3236, 0.4766, 0.4867], ["H", "4a", 0.353, 0.1801, 0.7587], ["H", "4a", 0.3484, 0.369, 0.9502]], "relaxed_in": "r²SCAN", "starting_structure": "a guess, made by putting other elements into another crystal's structure, and relaxing or resizing it with learned potentials"}, "ground_state": {"method": "r²SCAN", "program": "dft", "energy_above_hull_meV_per_atom": 0, "magnetic_order": "none"}, "notes_on_the_results": {"notes": ["Every transition is moved up by 0.87 eV, which makes the least direct gap 4.10 eV, as in HSE06. The band gap in HSE06 is 3.97 eV, and without phonons nothing is absorbed between the two.", "The transition across r²SCAN's least direct gap, at Γ, is weak: its Kane energy 2|p|²/m is 0.35 eV, as a mean over polarisations. No transition at that point up to 3.0 eV higher has a mean Kane energy of 1 eV.", "Some polarisation reaches 1 per μm at 4.13 eV, and at 4.30 eV all of them do, a spread of 0.17 eV. The first polarisation lies nearly perpendicular to the ab plane and the last at 8° from a, 77° apart.", "Up to 11 eV, the mean ε₂, smoothed by 0.1 eV, has peaks of 2.3 at 6.2 eV and 2.4 at 8.7 eV."]}, "run_times": {"this_property": ["HSE06 single point with band energies (28 atoms, 15 k-points, bands at 6 k-points): 24 s on 16 vCPUs (AMD EPYC).", "r²SCAN single point with independent-particle optics (28 atoms, 48 k-points, 154 bands, k·p interpolation between the k-points): 77 s on 4 vCPUs (AMD EPYC).", "r²SCAN single point with independent-particle optics (28 atoms, 48 k-points, 1 k-point for the optics, 68 empty bands): 20 s on 16 vCPUs (AMD EPYC).", "Together these used 17 vCPU-minutes."]}}